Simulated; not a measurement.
{"formula": "NiSiAsP2", "space_group": "Cm", "property": "optical response and colour of a metal", "method": {"name": "r²SCAN", "program": "dft", "known_error": "In our tests on 21 metals, its reflectance near 633 nm missed the measured one by 4 percentage points in the median, but by 19 to 28 in copper, TiN and AuAl₂, and in an earlier test by 38 in VN."}, "notes": ["The spectrum is that of independent particles, without local fields or spin–orbit coupling. The free electrons' damping isn't calculated, but taken as 0.1 eV. The transitions between bands are smeared by 0.1 eV, and their lifetimes, which would smooth peaks and dips, are left out.", "A reflectance is a flat surface's at normal incidence, and the colour is that of its mirror reflection in daylight. They and ε are means over polarisations. The film is free-standing and has that mean ε, and the sunlight is AM1.5G. The sphere is far smaller than the wavelength, and a value for a range is a mean over photon energy.", "The lowest plasmon is taken as the first energy at which ε₁ rises through zero with an ε₂ under 2, or under 5 if that zero is sharp. The strongest peak of energy loss can lie far higher. Over 8 eV ε₁ often grazes zero, so the plasmon can be many eV wide, and another zero could have counted. Its energy hasn't been tested against measurement."], "structure": {"cell": {"a": 10.046, "b": 3.607, "c": 4.818, "beta": 110.78}, "sites": [["Ni", "2a", 0, 0, 0], ["Si", "2a", 0.2309, 0, 0.3187], ["As", "2a", 0.5714, 0, 0.7507], ["P", "2a", 0.4411, 0, 0.2344], ["P", "2a", 0.7823, 0, 0.6412]], "relaxed_in": "r²SCAN", "starting_structure": "a calculated one from the Alexandria database"}, "values": {"unscreened_plasma_energy_of_free_electrons_eV": 4.14, "least_unscreened_plasma_energy_over_polarisations_eV": 3.78, "polarisation_of_plasmon_and_onset": "in the direction in which the crystal conducts best", "lowest_plasmon_eV": 19.63, "interband_onset_eV": null, "reflectance_percent": {"450 nm": 44, "550 nm": 45, "633 nm": 42, "650 nm": 41}, "permittivity_at_633_nm": {"ε1": 13, "ε2": 13}, "interband_ε2": {"0.5 eV": 8.3, "0.75 eV": 18, "1 eV": 17, "1.25 eV": 15, "1.5 eV": 9.8, "2 eV": 13, "3 eV": 16, "5 eV": 13}, "colour_CIELAB": {"L*": 73, "a*": -3, "b*": 0, "C*": 3}, "sunlight_absorbed_by_an_opaque_piece_percent": 54, "daylight_through_a_10_nm_film_percent": 28, "width_of_hyperbolic_range_eV": 0.0, "absorption_of_a_small_sphere_in_water_um2_per_um3": {"400 to 700 nm": 9.7, "700 to 1350 nm": 6.6}, "mean_interband_ε2_from_800_to_2500_nm": 15}, "ground_state": {"method": "r²SCAN", "program": "dft", "energy_above_hull_meV_per_atom": 74, "magnetic_order": "none"}, "notes_on_the_results": {"notes": ["The free electrons' plasma energy is 4.14 eV (4.7 at 29° from c, 3.9 along b and 3.8 at 50° from a). The plasmon is given for light polarised in the direction in which the crystal conducts best. That polarisation's ε₁ first rises through zero at 1.34 eV, but with an ε₂ of 16 that is too damped to count as a plasmon. The lowest zero that is sharp, or has little loss, is the plasmon at 19.63 eV.", "Up to 8 eV, the mean ε₂ of the transitions between bands has local peaks of 17 at 0.8 eV and 18 at 4.1 eV. For light polarised in the direction in which the crystal conducts best, the ε₂ of the transitions between bands is already over 1 at 0.3 eV, the lowest energy that is looked at, so no onset is given. A clear window, in which it stays under 1 just above the plasmon, is looked for only where the plasmon lies under 5 eV.", "At 633 nm, depending on the polarisation, the reflectance runs from 39 to 47%, a contrast of 8 points.", "Between 0.5 and 5 eV, a small sphere of it in water absorbs with its most prominent peak at 1.41 eV, where its cross-section for each volume is 8.6 μm² per μm³ and ε is 1.6 + 14i for the polarisation that absorbs most. By 5 eV that cross-section has risen further, to 39. The sphere's plasmon needs ε₁ near −3.5 and a small ε₂.", "From 4.18 eV to 5.44 eV, ε₁ is negative for one polarisation and positive for another, and that is the widest of several such stretches. But to count as hyperbolic it has to be larger in size than ε₂ in both, and no such range is 0.05 eV wide. Within that stretch it comes nearest at 4.77 eV, where ε is −3.6 + 17i at 9° from c and 2.8 + 13i along b."]}, "run_times": {"this_property": ["r²SCAN single point with independent-particle optics (5 atoms, 720 k-points, 55 bands, k·p interpolation between the k-points): 63 s on 4 vCPUs (AMD EPYC)."]}}